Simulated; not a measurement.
{"formula": "Y2MgIr", "space_group": "P4/mmm", "property": "Mössbauer parameters", "of": {"nucleus": "193Ir"}, "method": {"name": "r²SCAN", "program": "dft", "known_error": "These runs use's own PAW data, which differ from the ground state's."}, "notes": ["Spin–orbit coupling is left out, which can move the gradients at and beside Ir. In our tests it moved some heavy elements' by next to nothing, and Bi's in Bi₂Se₃ by over half."], "values": {"sites": {"Ir": {"isomer_shift_mm_per_s": 1.71, "quadrupole_splitting_mm_per_s": -0.68, "Vzz_1e21_V_per_m2": -4.4, "asymmetry": 0, "Vzz_axis": "along c"}}}, "structure": {"cell": {"a": 3.504, "c": 7.816}, "sites": [["Y", "2g", 0, 0, 0.2924], ["Mg", "1c", 0.5, 0.5, 0], ["Ir", "1d", 0.5, 0.5, 0.5]], "relaxed_in": "r²SCAN", "starting_structure": "a calculated one from the Alexandria database"}, "ground_state": {"method": "r²SCAN", "program": "dft", "energy_above_hull_meV_per_atom": 73, "magnetic_order": "none"}, "notes_on_the_results": {"notes": ["The parameters are for atoms at rest. Velocities are for the γ ray of 73 keV. The splitting has the sign of eQVzz, for the ground level's tabulated quadrupole moment Q of +751 mb (Stone, IAEA, INDC(NDS)-0833, 2021).", "By Löwdin's projections in the DFT code, Ir's d orbitals hold 8.15 electrons, and dxy + dx²−y² − (dxz + dyz)/2 − dz² is +0.02, with z along the axis of Vzz. These counts move charge from anions to cations, so they compare only between sites with like neighbours, and to about 0.03 electron. A positive imbalance makes Vzz more positive, but uneven p orbitals, which aren't counted, often outweigh it.", "The isomer shift is against Ir metal, from the density at the nucleus by a straight line that is fitted to the measured shifts of 7 sites. So few sites make the known error itself unsure, and five of them are complex ions, which we calculated in salts of our own choice."]}, "run_times": {"this_property": ["r²SCAN single point with electric field gradients (4 atoms, 10,240 k-points): 81 s on 4 vCPUs (Intel Xeon).", "r²SCAN single point with electric field gradients on a coarser k-mesh as a check (4 atoms, 4,046 k-points): 26 s on 4 vCPUs (Intel Xeon).", "r²SCAN single point (4 atoms, 2,250 k-points): 21 s on 4 vCPUs (AMD EPYC).", "Together these used 8.5 vCPU-minutes."]}}